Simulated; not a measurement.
{"formula": "KNa2LaBr6", "space_group": "R3", "property": "orbital make-up of the electronic states", "method": {"name": "r²SCAN+rVV10, with Löwdin's projections of the states", "program": "our DFT code", "known_error": "In our tests on 61 crystals, our DFT code and VASP agreed within 0.05 eV on a centre and 1 point on a share nine times in ten, but another choice of orbitals often changes a share by 10 to 60% of itself, and typically moves a centre by 0.1 eV, or by 0.3 for an early metal's d and 0.7 for a metal's p."}, "notes": ["Our DFT code projects the states on free atoms' orbitals, made orthogonal by Löwdin's method, and our own script averages over energy, so counts and shares are approximate.", "A shell's centre is the mean energy of the middle 80% of its filled states, over all its element's atoms, and its marks are the means around their 10% and 90% points. Its count includes its share of the bonds, so a formally empty shell has one too.", "Energies are from the valence-band top, and states are counted down to −12 eV, or −17 for K 3p, La 5d and Br 4p. A shell may have gaps between its marks, so its centre is a mean and needn't be a level. Weight in a distant band can pull a mark far out, and the centre too.", "The shares of the highest filled and the lowest empty state are means over any states that are degenerate with them. Those within 0.3 eV can differ, since a flatter band nearby can outweigh that state.", "The rest of the states lies in shells that aren't named, such as most elements' outer s, or in no orbital, as between the atoms. Most metals' empty p shells aren't projected on, so their neighbours' counts and shares take in part of that weight.", "The d shell of La is wide enough to take in part of the neighbours' states, so its weight in the filled states can be too high.", "The f shell of La is empty in the free atom, so its count is mixed in from other states, and its weight in the filled states depends much on the projection.", "r²SCAN puts the empty f levels of La too low, so their share of the lowest empty states can be too high.", "These states are calculated without spin–orbit coupling, which would split Br 4p.", "The remaining notes are on the crystal's structure and ground state.", "The gap of a halide in r²SCAN+rVV10 is typically 25 to 35% too narrow, by our tests."], "structure": {"cell": {"a": 7.557, "c": 20.324}, "sites": [["K", "3a", 0, 0, 0], ["Na", "3a", 0, 0, 0.2009], ["Na", "3a", 0, 0, 0.7108], ["La", "3a", 0, 0, 0.5153], ["Br", "9b", -0.0037, 0.3165, 0.1134], ["Br", "9b", 0.0674, 0.7177, 0.2776]], "relaxed_in": "r²SCAN+rVV10", "starting_structure": "a calculated one from the Alexandria database"}, "values": {"filled_shells": {"K 3p": {"electrons_per_atom": 6.0, "centre_eV": -11.44, "lower_mark_eV": -11.6, "upper_mark_eV": -11.4}, "La 5d": {"electrons_per_atom": 1.6, "centre_eV": null, "lower_mark_eV": null, "upper_mark_eV": -0.7}, "La 4f": {"electrons_per_atom": 0.2, "centre_eV": -0.5, "lower_mark_eV": -1.2, "upper_mark_eV": -0.1}, "Br 4p": {"electrons_per_atom": 5.6, "centre_eV": -0.81, "lower_mark_eV": -1.7, "upper_mark_eV": -0.1}}, "shares_within_0.3_eV_of_the_valence_band_top_percent": {"Br 4p": 98, "La 4f": 1, "La 5d": 1, "the rest": 1}, "shares_within_0.3_eV_of_the_conduction_band_bottom_percent": {"La 4f": 97, "Br 4p": 1, "the rest": 1}, "shares_of_the_highest_filled_state_percent": {"Br 4p": 98, "La 4f": 1, "the rest": 1}, "shares_of_the_lowest_empty_state_percent": {"La 4f": 99, "the rest": 1}}, "ground_state": {"method": "r²SCAN+rVV10", "program": "our DFT code", "energy_above_hull_meV_per_atom": 58, "magnetic_order": "none"}, "notes_on_the_results": {"notes": ["Part of La 5d lies far down, among the s bands, which pull its lower mark down to −12.4 eV, and can pull its centre too, which comes out at −2.40 eV, so neither is given as a value.", "The highest energy at which K 3p holds most of the states is −11.39 eV, and the next band begins 9.30 eV above that."]}, "run_times": {"this_property": ["Our DFT code, r²SCAN+rVV10 single point with density of states (10 atoms, 4×4×4 k-mesh, 9×9×9 k-mesh for the density of states): 45 s on 16 vCPUs (Intel Xeon)."]}}